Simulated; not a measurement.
{"property": "core-level binding energies and their shifts (XPS)", "surface": "amorphous HfO₂ with 6.7 OH per nm²", "species": "Al(NMe2)3 (tris(dimethylamido)aluminium), adsorbed whole. Its Al is bonded to 1 O of the surface; 1 of its N is bonded to 1 Hf of the surface. It accepts 1 hydrogen bond.", "structure_from": "r²SCAN+rVV10 in our DFT code relaxed it, after a search with a learned potential. It's the lowest structure found in which the adsorbate stays whole, but the search also met a lower product of a reaction. In that functional it lies at -2.54 eV from the clean slab and the free adsorbate.", "series": ["Core levels after adsorption of compounds of Al on amorphous HfO₂ with 6.7 OH per nm², changing the ligands", "Core levels after adsorption of Al(NMe2)3 on hydroxylated amorphous oxides, changing the oxide"], "slab": "The slab was cut from a glass that the learned potential PET-MAD-S 1.6 quenched from the melt, and that r²SCAN+rVV10 relaxed to zero stress. Its lower part is held, and carries three split water molecules. That potential placed the water, and annealed the slab, and r²SCAN+rVV10 then chose among several forms. Here its cell has 63 O, 28 Hf, 32 H, Al, 6 C and 3 N in all, on 1.19 nm², which makes 0.84 of the added species per nm². This is one patch of 1.2 nm² of one glass, whose sites differ from each other and from other patches'.", "definition": "A binding energy is the energy that takes one electron out of that atom's core shell, with the other electrons relaxed and the nuclei held, as in the main line of an X-ray photoelectron spectrum (XPS). It counts from the clean face's vacuum level, with the substrate's own lines held where they are on the clean face, as spectra are aligned in practice. A measured spectrum counts from the sample's Fermi level, and so lies several eV lower, so it's the distances between the lines here, the substrate's included, that compare with one. A shift is this line less the other, so that a positive one is a higher binding energy. Its initial-state part is the change in the depth of the shell's Kohn–Sham level without a hole, and its final-state part is the rest, which is negative where the hole is better screened. Satellites, multiplets and vibrations are left out.", "method": "Plane-wave PAW DFT in VASP 6.6.1, in r²SCAN, HSE06 and PBEsol, all on that one structure, with a cutoff of 450 eV, real-space projectors, Gaussian smearing of 0.05 eV, the Γ point, and the Coulomb kernel cut off across the vacuum. The PAW files are O, Hf_sv_GW, H, Al_GW, C and N_GW. Each energy is the difference of two self-consistent total energies, with and without the hole (ΔSCF). The hole is spherical and has no spin, and the rest of the core is frozen. The runs have no spin. The electron leaves the slab. Our own classical correction turns the thin slab, with a hole in every cell, into a thick solid with one hole. It treats the hole as a charge in a layered dielectric (after Komsa and Pasquarello, Phys. Rev. Lett. 110, 095505, 2013), whose permittivity is the slab's own answer to a field in r²SCAN. With a hole the bands' fillings are held, with few or no empty bands, so VASP's warnings of too few bands and of their order are expected. The energy is minimised until a step gains under 3 meV, or for at most 16 steps (twice, if those still gain over 30), in PBEsol from the ground state's orbitals, and then in each other functional from the last one's. That aims at the state which grows out of the ground state, though where the hole pulls an empty level down, electrons can drift into it. Charges are Bader's, from critic2, and count the hole's own. They're only a rough guide to a shift, since a hole makes its atom's basin swell, and the border between two atoms of one element moves easily. So a species' gain of Bader electrons overstates what the hole draws from the slab, most of all where its atom is bonded to the surface. A bond here is a distance within about 0.4 Å of the sum of two covalent radii.", "scale": "The calculation gives only differences, so each functional is made to match one measured line of each element, which no shift depends on: Al 2p3/2 at 72.7 eV from the Fermi level in aluminium (as given by Preobrajenski et al., 2021), with HSE06 made to match r²SCAN on AlCl3 gas instead; N 1s at 405.52 eV in NH3 gas (as given by Jana and Herbert, 2023); C 1s at 290.84 eV in CH4 gas (as given by Wang and Chong, 2025); Hf 4f7/2 at 14.2 eV from the Fermi level in hafnium (as given by the X-Ray Data Booklet), with HSE06 made to match r²SCAN on HfCl4 gas instead; O 1s at 539.9 eV in H2O gas (as given by Ozaki et al., 2016). ", "known_errors": "Our lab check was on OH, water and small molecules on oxides, half of them on TiO₂. r²SCAN missed 14 measured shifts between two lines of one element in one sample by 0.30 eV on average, or 11% of their mean size (HSE06 by 0.31 eV and PBEsol by 0.29 eV), and by 1.1 at most, and had the right sign in 14 of the 14 of 0.2 eV or more. It missed 4 distances between lines of unlike elements by 0.34 eV on average, or 0.16% (HSE06 by 0.26 eV and PBEsol by 0.53 eV), and by 0.5 at most. That met our own marks. It had no case like this one, with such a species on this sort of substrate, so these values' errors may be larger. A transition metal's own line in a compound is less sure: r²SCAN missed 6 measured shifts of Ti, Cr, Fe and Co between gases by 0.45 eV on average, or 18% (HSE06 by 0.30 eV). The scale of Al and Hf is set in a metallic crystal, and carries over to other materials less well. On such scales r²SCAN's binding energies of gases were off from measurements by -0.1 to +0.1 eV for Sn, -1.2 to -0.3 eV for Ti, -1.1 to -0.3 eV for Cr, +0.3 to +0.4 eV for Fe and +0.2 to +0.9 eV for Co (at most 0.3%), and no other element was tested. A distance between such a line and another element's has that error too, and shifts between like compounds should be surer. On the molecules by which we chose the PAW files, r²SCAN's shifts differed on average from those of all-electron PySCF, whose whole core relaxes, by 0.15 eV for Al (6%; 6 molecules; 0.09 eV in the final-state part alone), 0.04 eV for N (1%; 8 molecules; 0.02 eV in the final-state part alone), 0.05 eV for C (1%; 10 molecules; 0.03 eV in the final-state part alone), 0.04 eV for Hf (2%; 3 molecules; 0.25 eV in the final-state part alone) and 0.03 eV for O (2%; 8 molecules; 0.05 eV in the final-state part alone). In tests on a few insulators and semiconductors, a line moved by 0.03 eV on average and 0.16 at most with the holes twice as far apart, at the same coverage (21 holes, in PBEsol); by 0.03 eV on average and 0.10 at most with a thicker slab (9 holes, in PBEsol); by 0.01 eV on average and 0.08 at most with a finer k-mesh (15 holes, in PBEsol); by 0.03 eV on average and 0.13 at most with a cutoff of 600 eV and exact projectors (9 holes, in r²SCAN). Between our thin slabs of one compound, the distance of the substrate's own lines from each other varies by up to about 0.4 eV (0.7 in SrTiO₃). No shift of a surface species from a free molecule was checked against measurements, and such a one also has the error of the face's vacuum level. The lines are for this coverage, and include the field of the species in the other cells. In three PBEsol tests outside metals, a quarter of the coverage moved a line by 0.14 to 0.37 eV, or 14 to 27% of the species' change to the vacuum level. A line also depends on its structure: bonds 0.02 Å shorter moved one molecule's Hf 4f by 0.22 eV.", "substrate": {"about": "Its own lines are of a hole on one atom near the clean slab's middle, which is only 6 Å under its outermost atoms, moved by their initial-state shifts to the mean of that element's atoms there.", "binding_energy_eV": {"Hf 4f7/2": {"r²SCAN": 20.53, "HSE06": 20.5, "PBEsol": 20.19}, "O 1s": {"r²SCAN": 534.35, "HSE06": 534.35, "PBEsol": 534.51}}, "standard_deviation_of_those_atoms'_levels_in_r²SCAN_eV": {"Hf": 0.2, "O": 0.3}, "electronic_permittivity_in_the_slab's_middle_in_r²SCAN": 4.4, "change_of_the_vacuum_level_from_the_clean_face's_in_r²SCAN_eV": -0.16}, "lines": [{"line": "Al 2p3/2", "atom": "Al1", "which_is": "Al in Al(NMe2)3, bonded to 3 N, and to O of the surface", "atoms_like_it_with_itself": 1, "bond_lengths_ang": {"N": [1.81, 1.87, 1.91], "surface O": [1.82]}, "height_over_the_clean_face's_outermost_heavy_atom_ang": 0.5, "binding_energy_eV": {"r²SCAN": 78.11, "HSE06": 78.09, "PBEsol": 77.92}, "shifts": [{"from": "free Al(NMe2)3's Al bonded to 3 N", "eV": {"r²SCAN": -0.56, "HSE06": -0.6, "PBEsol": -0.64}, "initial-state_part_in_r²SCAN_eV": 0.34, "final-state_part_in_r²SCAN_eV": -0.9}], "in_r²SCAN": {"bader_charge_without_and_with_the_hole_e": [2.43, 2.78], "species'_gain_of_bader_electrons_with_the_hole": 0.19, "correction_for_the_hole's_images_already_included_eV": 3.05}}, {"line": "N 1s", "atom": "N2", "which_is": "N in Al(NMe2)3, bonded to 2 C and Al, and to Hf of the surface", "atoms_like_it_with_itself": 1, "bond_lengths_ang": {"C": [1.48, 1.49], "Al": [1.91], "surface Hf": [2.45]}, "height_over_the_clean_face's_outermost_heavy_atom_ang": -0.6, "binding_energy_eV": {"r²SCAN": 402.87, "HSE06": 402.97, "PBEsol": 402.96}, "shifts": [{"from": "free Al(NMe2)3's N bonded to 2 C and Al", "eV": {"r²SCAN": -0.57, "HSE06": -0.48, "PBEsol": -0.63}, "initial-state_part_in_r²SCAN_eV": 0.62, "final-state_part_in_r²SCAN_eV": -1.19}], "in_r²SCAN": {"bader_charge_without_and_with_the_hole_e": [-1.41, -1.27], "species'_gain_of_bader_electrons_with_the_hole": 0.16, "correction_for_the_hole's_images_already_included_eV": 2.9}}, {"line": "C 1s", "atom": "C3", "which_is": "C in Al(NMe2)3, bonded to 3 H and N", "atoms_like_it_with_itself": 6, "bond_lengths_ang": {"H": [1.09, 1.1, 1.1], "N": [1.49]}, "height_over_the_clean_face's_outermost_heavy_atom_ang": 0.0, "binding_energy_eV": {"r²SCAN": 289.97, "HSE06": 290.01, "PBEsol": 289.88}, "shifts": [{"from": "free Al(NMe2)3's C bonded to 3 H and N", "eV": {"r²SCAN": -1.08, "HSE06": -1.05, "PBEsol": -1.15}, "initial-state_part_in_r²SCAN_eV": 0.15, "final-state_part_in_r²SCAN_eV": -1.23}], "in_r²SCAN": {"bader_charge_without_and_with_the_hole_e": [0.25, -0.79], "species'_gain_of_bader_electrons_with_the_hole": 0.11, "range_of_the_like_atoms'_initial-state_shifts_from_this_one_eV": [-0.13, 0.04], "correction_for_the_hole's_images_already_included_eV": 2.94}}, {"line": "N 1s", "atom": "N4", "which_is": "N in Al(NMe2)3, bonded to 2 C and Al", "atoms_like_it_with_itself": 1, "bond_lengths_ang": {"C": [1.44, 1.44], "Al": [1.81]}, "height_over_the_clean_face's_outermost_heavy_atom_ang": 2.2, "binding_energy_eV": {"r²SCAN": 402.42, "HSE06": 402.48, "PBEsol": 402.55}, "shifts": [{"from": "free Al(NMe2)3's N bonded to 2 C and Al", "eV": {"r²SCAN": -1.02, "HSE06": -0.97, "PBEsol": -1.04}, "initial-state_part_in_r²SCAN_eV": -0.33, "final-state_part_in_r²SCAN_eV": -0.69}], "in_r²SCAN": {"bader_charge_without_and_with_the_hole_e": [-1.47, -1.3], "species'_gain_of_bader_electrons_with_the_hole": 0.12, "correction_for_the_hole's_images_already_included_eV": 3.29}}, {"line": "N 1s", "atom": "N5", "which_is": "N in Al(NMe2)3, bonded to 2 C and Al", "atoms_like_it_with_itself": 1, "bond_lengths_ang": {"C": [1.46, 1.46], "Al": [1.87]}, "hydrogen_bonds": ["accepted from O, 1.54 Å from the H"], "height_over_the_clean_face's_outermost_heavy_atom_ang": 0.3, "binding_energy_eV": {"r²SCAN": 402.85, "HSE06": 402.92, "PBEsol": 402.96}, "shifts": [{"from": "free Al(NMe2)3's N bonded to 2 C and Al", "eV": {"r²SCAN": -0.58, "HSE06": -0.53, "PBEsol": -0.63}, "initial-state_part_in_r²SCAN_eV": 0.41, "final-state_part_in_r²SCAN_eV": -0.99}], "in_r²SCAN": {"bader_charge_without_and_with_the_hole_e": [-1.47, -1.29], "species'_gain_of_bader_electrons_with_the_hole": 0.17, "correction_for_the_hole's_images_already_included_eV": 3.0}}, {"line": "Hf 4f7/2", "atom": "Hf6", "which_is": "surface Hf bonded to 6 O, and to N of the species", "atoms_like_it_with_itself": 1, "bond_lengths_ang": {"O": [2.05, 2.08, 2.09, 2.13, 2.22, 2.35], "species N": [2.45]}, "height_over_the_clean_face's_outermost_heavy_atom_ang": -3.0, "binding_energy_eV": {"r²SCAN": 20.9, "HSE06": 20.9, "PBEsol": 20.51}, "shifts": [{"from": "the substrate's own line", "eV": {"r²SCAN": 0.37, "HSE06": 0.41, "PBEsol": 0.32}, "initial-state_part_in_r²SCAN_eV": 0.32, "final-state_part_in_r²SCAN_eV": 0.05}], "in_r²SCAN": {"bader_charge_without_and_with_the_hole_e": [2.66, 2.78], "correction_for_the_hole's_images_already_included_eV": 2.62}}, {"line": "O 1s", "atom": "O7", "which_is": "surface O bonded to H and Hf, and to Al of the species", "atoms_like_it_with_itself": 1, "bond_lengths_ang": {"H": [0.96], "Hf": [2.21], "species Al": [1.82]}, "height_over_the_clean_face's_outermost_heavy_atom_ang": 0.0, "binding_energy_eV": {"r²SCAN": 537.44, "HSE06": 537.44, "PBEsol": 537.35}, "shifts": [{"from": "the substrate's own line", "eV": {"r²SCAN": 3.09, "HSE06": 3.09, "PBEsol": 2.84}, "initial-state_part_in_r²SCAN_eV": 1.59, "final-state_part_in_r²SCAN_eV": 1.5}], "in_r²SCAN": {"bader_charge_without_and_with_the_hole_e": [-1.41, -0.85], "correction_for_the_hole's_images_already_included_eV": 2.96}}], "agreement_of_the_functionals": {"shifts_whose_sign_they_agree_on": 7, "shifts_whose_sign_they_disagree_on": 0, "their_mean_span": "0.12 eV, or 11% of the shifts' mean size"}, "clean_face's_top_atoms'_binding_energies_in_r²SCAN_eV": ["O bonded to H and 2 Hf, 2.6 Å deep: 535.39", "O bonded to H and 2 Hf, 1.3 Å deep: 536.52", "Hf bonded to 6 O, 3.3 Å deep: 20.79", "O bonded to H and Hf, 1.5 Å deep: 535.20", "Hf bonded to 7 O, 3.3 Å deep: 20.74", "O bonded to 3 Hf, 3.4 Å deep: 534.43", "O bonded to 4 Hf, 3.5 Å deep: 533.94", "O bonded to 4 Hf, 3.2 Å deep: 534.44"], "structure": {"about": "In Å, with z along the outward normal. The atoms with lines are numbered, and the rest of the species and the slab's nearest atoms follow.", "cell_ang": [[11.045, 0.0, 0.0], [-0.301, 10.819, 0.0], [0.0, 0.0, 27.0]], "atoms": ["Al1 0.00 0.00 0.00", "N2 1.08 1.11 -1.11", "C3 1.05 2.48 -0.52", "N4 0.00 0.52 1.74", "N5 0.37 -1.82 -0.16", "Hf6 0.50 1.51 -3.46", "O7 -1.76 0.18 -0.45", "C 0.25 -2.66 1.04", "C 1.33 -2.43 -1.08", "H 1.22 -2.81 1.53", "H -0.43 -2.19 1.76", "H -0.15 -3.65 0.78", "H 1.32 -1.91 -2.04", "H 1.05 -3.48 -1.26", "H 2.35 -2.44 -0.68", "C -0.77 1.63 2.25", "C 1.05 0.16 2.67", "H -0.15 2.51 2.47", "H -1.28 1.37 3.19", "H -1.53 1.95 1.53", "H 0.64 -0.17 3.64", "H 1.66 -0.66 2.28", "H 1.73 1.00 2.88", "C 2.46 0.62 -0.88", "H 1.49 2.47 0.49", "H 0.04 2.86 -0.47", "H 1.65 3.17 -1.13", "H 2.63 0.39 0.19", "H 3.19 1.36 -1.18", "H 2.65 -0.29 -1.45", "H -2.28 0.13 0.35", "H -0.95 -2.18 -0.86", "O -0.92 2.75 -2.65", "O 2.58 1.64 -3.44", "O -0.08 1.61 -5.47", "O -1.00 0.05 -3.08", "Hf -2.71 -0.66 -2.26", "O 1.10 3.56 -4.10", "O 1.40 -0.56 -4.12", "H -1.05 -0.36 -4.03", "H -0.60 -6.39 -2.30", "H -3.73 1.75 -1.03", "O -1.82 -2.42 -1.41", "O -0.40 -5.41 -2.31", "H -1.78 2.36 -2.48", "O -3.84 1.21 -1.81", "O 4.89 -0.17 -3.15", "O -0.33 -3.35 -3.88", "Hf 1.03 -5.09 -3.82", "Hf 3.32 -0.07 -4.39", "O 1.97 -3.50 -4.70", "H -5.25 -1.02 -1.40", "Hf 0.50 3.44 -6.19", "Hf 0.60 -2.09 -5.35"]}, "run_times": ["the ground state of a slab in VASP, in PBEsol and then r²SCAN and then HSE06, with its answer to a field (133 atoms): 1,649 s on 16 vCPUs (AMD EPYC).", "a core hole of a slab in VASP, in PBEsol and then r²SCAN and then HSE06, 7 runs (133 atoms): 1,312 to 1,704 s each on 16 vCPUs (AMD EPYC, Intel Xeon)."]}